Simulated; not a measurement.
{"property": "core-level binding energies and their shifts (XPS)", "surface": "bare amorphous InGaZnO₄", "species": "BCl3 (boron trichloride), adsorbed whole. Its B is bonded to 1 O of the surface; 1 of its Cl is bonded to 1 Ga of the surface; 1 of its Cl is bonded to 1 Zn of the surface.", "structure_from": "r²SCAN+rVV10 in our DFT code relaxed it, after a search with a learned potential. It's the lowest structure found in which the adsorbate stays whole, but the search also met a lower product of a reaction. In that functional it lies at -2.34 eV from the clean slab and the free adsorbate.", "series": ["Core levels after adsorption of chlorinating gases on bare amorphous InGaZnO₄, changing the gas", "Core levels after adsorption of the compounds MCl3 on bare amorphous InGaZnO₄, changing the central atom M"], "slab": "The slab was cut from a glass that the learned potential PET-MAD-S 1.6 quenched from the melt, and that r²SCAN+rVV10 relaxed to zero stress. Its lower part is held, and carries three split water molecules. That potential placed the water, and annealed the slab, and r²SCAN+rVV10 then chose among several forms. Here its cell has 51 O, 12 Zn, 12 In, 12 Ga, 6 H, B and 3 Cl in all, on 1.16 nm², which makes 0.86 of the added species per nm². This is one patch of 1.2 nm² of one glass, whose sites differ from each other and from other patches'.", "definition": "A binding energy is the energy that takes one electron out of that atom's core shell, with the other electrons relaxed and the nuclei held, as in the main line of an X-ray photoelectron spectrum (XPS). It counts from the clean face's vacuum level, with the substrate's own lines held where they are on the clean face, as spectra are aligned in practice. A measured spectrum counts from the sample's Fermi level, and so lies several eV lower, so it's the distances between the lines here, the substrate's included, that compare with one. A shift is this line less the other, so that a positive one is a higher binding energy. Its initial-state part is the change in the depth of the shell's Kohn–Sham level without a hole, and its final-state part is the rest, which is negative where the hole is better screened. Satellites, multiplets and vibrations are left out.", "method": "Plane-wave PAW DFT in VASP 6.6.1, in r²SCAN, HSE06 and PBEsol, all on that one structure, with a cutoff of 450 eV, real-space projectors, Gaussian smearing of 0.05 eV, the Γ point, and the Coulomb kernel cut off across the vacuum. The PAW files are O, Zn, In_d, Ga_d, H, B and Cl_GW. Each energy is the difference of two self-consistent total energies, with and without the hole (ΔSCF). The hole is spherical and has no spin, and the rest of the core is frozen. The runs have no spin. The electron leaves the slab. Our own classical correction turns the thin slab, with a hole in every cell, into a thick solid with one hole. It treats the hole as a charge in a layered dielectric (after Komsa and Pasquarello, Phys. Rev. Lett. 110, 095505, 2013), whose permittivity is the slab's own answer to a field in r²SCAN. With a hole the bands' fillings are held, with few or no empty bands, so VASP's warnings of too few bands and of their order are expected. The energy is minimised until a step gains under 3 meV, or for at most 16 steps (twice, if those still gain over 30), in PBEsol from the ground state's orbitals, and then in each other functional from the last one's. That aims at the state which grows out of the ground state, though where the hole pulls an empty level down, electrons can drift into it. Charges are Bader's, from critic2, and count the hole's own. They're only a rough guide to a shift, since a hole makes its atom's basin swell, and the border between two atoms of one element moves easily. So a species' gain of Bader electrons overstates what the hole draws from the slab, most of all where its atom is bonded to the surface. A bond here is a distance within about 0.4 Å of the sum of two covalent radii.", "scale": "The calculation gives only differences, so each functional is made to match one measured line of each element, which no shift depends on: B 1s at 199.98 eV in BCl3 gas (as given by Beach, 1985); Cl 2p3/2 at 207.39 eV in HCl gas (as given by Beach, 1985); Zn 2p3/2 at 1021.8 eV from the Fermi level in zinc (as given by the X-Ray Data Booklet), with HSE06 made to match r²SCAN on ZnMe2 gas instead; O 1s at 539.9 eV in H2O gas (as given by Ozaki et al., 2016); Ga 2p3/2 at 1116.4 eV from the Fermi level in gallium (as given by the X-Ray Data Booklet), with HSE06 made to match r²SCAN on GaMe3 gas instead; In 3d5/2 at 443.9 eV from the Fermi level in indium (as given by the X-Ray Data Booklet), with HSE06 made to match r²SCAN on InMe3 gas instead. ", "known_errors": "Our lab check was on OH, water and small molecules on oxides, half of them on TiO₂. r²SCAN missed 14 measured shifts between two lines of one element in one sample by 0.30 eV on average, or 11% of their mean size (HSE06 by 0.31 eV and PBEsol by 0.29 eV), and by 1.1 at most, and had the right sign in 14 of the 14 of 0.2 eV or more. It missed 4 distances between lines of unlike elements by 0.34 eV on average, or 0.16% (HSE06 by 0.26 eV and PBEsol by 0.53 eV), and by 0.5 at most. That met our own marks. It had no case like this one, with such a species on this sort of substrate, so these values' errors may be larger. The scale of Zn, Ga and In is set in a metallic crystal, and carries over to other materials less well. On such scales r²SCAN's binding energies of gases were off from measurements by -0.1 to +0.1 eV for Sn, -1.2 to -0.3 eV for Ti, -1.1 to -0.3 eV for Cr, +0.3 to +0.4 eV for Fe and +0.2 to +0.9 eV for Co (at most 0.3%), and no other element was tested. A distance between such a line and another element's has that error too, and shifts between like compounds should be surer. On the molecules by which we chose the PAW files, r²SCAN's shifts differed on average from those of all-electron PySCF, whose whole core relaxes, by 0.10 eV for B (3%; 5 molecules; 0.12 eV in the final-state part alone), 0.09 eV for Cl (3%; 7 molecules; 0.03 eV in the final-state part alone), 0.14 eV for Zn (6%; 3 molecules; 0.29 eV in the final-state part alone), 0.03 eV for O (2%; 8 molecules; 0.05 eV in the final-state part alone), 0.04 eV for Ga (2%; 4 molecules; 0.29 eV in the final-state part alone) and 0.04 eV for In (2%; 3 molecules; 0.08 eV in the final-state part alone). In tests on a few insulators and semiconductors, a line moved by 0.03 eV on average and 0.16 at most with the holes twice as far apart, at the same coverage (21 holes, in PBEsol); by 0.03 eV on average and 0.10 at most with a thicker slab (9 holes, in PBEsol); by 0.01 eV on average and 0.08 at most with a finer k-mesh (15 holes, in PBEsol); by 0.03 eV on average and 0.13 at most with a cutoff of 600 eV and exact projectors (9 holes, in r²SCAN). Between our thin slabs of one compound, the distance of the substrate's own lines from each other varies by up to about 0.4 eV (0.7 in SrTiO₃). No shift of a surface species from a free molecule was checked against measurements, and such a one also has the error of the face's vacuum level. The lines are for this coverage, and include the field of the species in the other cells. In three PBEsol tests outside metals, a quarter of the coverage moved a line by 0.14 to 0.37 eV, or 14 to 27% of the species' change to the vacuum level. A line also depends on its structure: bonds 0.02 Å shorter moved one molecule's Hf 4f by 0.22 eV.", "doubts_on_the_structure": ["It counts as whole, but has 1 B–Cl bond stretched by over 18%, and so has gone part of the way to a reaction."], "substrate": {"about": "Its own lines are of a hole on one atom near the clean slab's middle, which is only 5 Å under its outermost atoms, moved by their initial-state shifts to the mean of that element's atoms there.", "binding_energy_eV": {"In 3d5/2": {"r²SCAN": 450.38, "HSE06": 450.5, "PBEsol": 450.19}, "Ga 2p3/2": {"r²SCAN": 1123.01, "HSE06": 1123.15, "PBEsol": 1122.76}, "Zn 2p3/2": {"r²SCAN": 1027.16, "HSE06": 1027.3, "PBEsol": 1027.0}, "O 1s": {"r²SCAN": 536.04, "HSE06": 536.05, "PBEsol": 536.09}}, "standard_deviation_of_those_atoms'_levels_in_r²SCAN_eV": {"In": 0.25, "Ga": 0.2, "Zn": 0.23, "O": 0.27}, "electronic_permittivity_in_the_slab's_middle_in_r²SCAN": 4.1, "change_of_the_vacuum_level_from_the_clean_face's_in_r²SCAN_eV": 0.03}, "lines": [{"line": "B 1s", "atom": "B1", "which_is": "B in BCl3, bonded to 3 Cl, and to O of the surface", "atoms_like_it_with_itself": 1, "bond_lengths_ang": {"Cl": [1.77, 1.91, 2.07], "surface O": [1.41]}, "height_over_the_clean_face's_outermost_heavy_atom_ang": 0.2, "binding_energy_eV": {"r²SCAN": 198.96, "HSE06": 199.0, "PBEsol": 198.87}, "shifts": [{"from": "free BCl3's B bonded to 3 Cl", "eV": {"r²SCAN": -1.02, "HSE06": -0.98, "PBEsol": -1.11}, "initial-state_part_in_r²SCAN_eV": 0.33, "final-state_part_in_r²SCAN_eV": -1.35}], "in_r²SCAN": {"bader_charge_without_and_with_the_hole_e": [2.12, 1.04], "species'_gain_of_bader_electrons_with_the_hole": 0.48, "correction_for_the_hole's_images_already_included_eV": 2.85}}, {"line": "Cl 2p3/2", "atom": "Cl2", "which_is": "Cl in BCl3, bonded to B, and to Zn of the surface", "atoms_like_it_with_itself": 1, "bond_lengths_ang": {"B": [1.91], "surface Zn": [2.59]}, "height_over_the_clean_face's_outermost_heavy_atom_ang": -0.9, "binding_energy_eV": {"r²SCAN": 205.16, "HSE06": 205.2, "PBEsol": 205.05}, "shifts": [{"from": "free BCl3's Cl bonded to B", "eV": {"r²SCAN": -1.72, "HSE06": -1.69, "PBEsol": -1.81}, "initial-state_part_in_r²SCAN_eV": -0.02, "final-state_part_in_r²SCAN_eV": -1.7}], "in_r²SCAN": {"bader_charge_without_and_with_the_hole_e": [-0.68, 0.0], "species'_gain_of_bader_electrons_with_the_hole": 0.19, "correction_for_the_hole's_images_already_included_eV": 2.74}}, {"line": "Cl 2p3/2", "atom": "Cl3", "which_is": "Cl in BCl3, bonded to B, and to Ga of the surface", "atoms_like_it_with_itself": 1, "bond_lengths_ang": {"B": [2.07], "surface Ga": [2.38]}, "height_over_the_clean_face's_outermost_heavy_atom_ang": -0.1, "binding_energy_eV": {"r²SCAN": 205.24, "HSE06": 205.3, "PBEsol": 205.17}, "shifts": [{"from": "free BCl3's Cl bonded to B", "eV": {"r²SCAN": -1.63, "HSE06": -1.59, "PBEsol": -1.69}, "initial-state_part_in_r²SCAN_eV": 0.18, "final-state_part_in_r²SCAN_eV": -1.81}], "in_r²SCAN": {"bader_charge_without_and_with_the_hole_e": [-0.61, 0.05], "species'_gain_of_bader_electrons_with_the_hole": 0.23, "correction_for_the_hole's_images_already_included_eV": 2.78}}, {"line": "Cl 2p3/2", "atom": "Cl4", "which_is": "Cl in BCl3, bonded to B", "atoms_like_it_with_itself": 1, "bond_lengths_ang": {"B": [1.77]}, "height_over_the_clean_face's_outermost_heavy_atom_ang": 1.9, "binding_energy_eV": {"r²SCAN": 205.25, "HSE06": 205.29, "PBEsol": 205.17}, "shifts": [{"from": "free BCl3's Cl bonded to B", "eV": {"r²SCAN": -1.62, "HSE06": -1.6, "PBEsol": -1.69}, "initial-state_part_in_r²SCAN_eV": -0.54, "final-state_part_in_r²SCAN_eV": -1.08}], "in_r²SCAN": {"bader_charge_without_and_with_the_hole_e": [-0.71, 0.06], "species'_gain_of_bader_electrons_with_the_hole": 0.16, "correction_for_the_hole's_images_already_included_eV": 3.07}}, {"line": "Zn 2p3/2", "atom": "Zn5", "which_is": "surface Zn bonded to 3 O, and to Cl of the species", "atoms_like_it_with_itself": 1, "bond_lengths_ang": {"O": [1.91, 1.92, 1.96], "species Cl": [2.59]}, "height_over_the_clean_face's_outermost_heavy_atom_ang": -2.7, "binding_energy_eV": {"r²SCAN": 1027.39, "HSE06": 1027.52, "PBEsol": 1027.24}, "shifts": [{"from": "the substrate's own line", "eV": {"r²SCAN": 0.23, "HSE06": 0.23, "PBEsol": 0.24}, "initial-state_part_in_r²SCAN_eV": 0.18, "final-state_part_in_r²SCAN_eV": 0.05}], "in_r²SCAN": {"bader_charge_without_and_with_the_hole_e": [1.3, 1.87], "correction_for_the_hole's_images_already_included_eV": 2.53}}, {"line": "O 1s", "atom": "O6", "which_is": "surface O bonded to 2 Ga, and to B of the species", "atoms_like_it_with_itself": 1, "bond_lengths_ang": {"Ga": [1.88, 2.04], "species B": [1.41]}, "height_over_the_clean_face's_outermost_heavy_atom_ang": -0.4, "binding_energy_eV": {"r²SCAN": 537.83, "HSE06": 537.88, "PBEsol": 537.8}, "shifts": [{"from": "the substrate's own line", "eV": {"r²SCAN": 1.79, "HSE06": 1.83, "PBEsol": 1.72}, "initial-state_part_in_r²SCAN_eV": 1.04, "final-state_part_in_r²SCAN_eV": 0.75}], "in_r²SCAN": {"bader_charge_without_and_with_the_hole_e": [-1.45, -0.87], "correction_for_the_hole's_images_already_included_eV": 2.74}}, {"line": "Ga 2p3/2", "atom": "Ga7", "which_is": "surface Ga bonded to 4 O, and to Cl of the species", "atoms_like_it_with_itself": 1, "bond_lengths_ang": {"O": [1.82, 1.84, 1.96, 2.04], "species Cl": [2.38]}, "height_over_the_clean_face's_outermost_heavy_atom_ang": -1.9, "binding_energy_eV": {"r²SCAN": 1123.63, "HSE06": 1123.79, "PBEsol": 1123.33}, "shifts": [{"from": "the substrate's own line", "eV": {"r²SCAN": 0.61, "HSE06": 0.64, "PBEsol": 0.58}, "initial-state_part_in_r²SCAN_eV": 0.4, "final-state_part_in_r²SCAN_eV": 0.21}], "in_r²SCAN": {"bader_charge_without_and_with_the_hole_e": [1.86, 2.22], "correction_for_the_hole's_images_already_included_eV": 2.6}}], "agreement_of_the_functionals": {"shifts_whose_sign_they_agree_on": 7, "shifts_whose_sign_they_disagree_on": 0, "their_mean_span": "0.09 eV, or 7% of the shifts' mean size"}, "clean_face's_top_atoms'_binding_energies_in_r²SCAN_eV": ["Ga bonded to 4 O, 2.5 Å deep: 1122.68", "Ga bonded to 4 O, 1.2 Å deep: 1123.17", "Zn bonded to 3 O, 3.0 Å deep: 1027.48", "Zn bonded to 3 O, 1.9 Å deep: 1028.13", "O bonded to Ga and In, 0.0 Å deep: 535.19", "O bonded to 2 Ga and Zn, 3.1 Å deep: 536.43", "O bonded to Zn and 2 Ga, 0.9 Å deep: 537.14", "O bonded to Ga, Zn and In, 2.0 Å deep: 536.06", "O bonded to Ga, Zn and In, 2.1 Å deep: 536.50", "O bonded to 3 Ga, 2.8 Å deep: 535.98", "O bonded to 3 Ga, 1.5 Å deep: 537.15", "O bonded to 2 Ga, 0.4 Å deep: 535.70"], "structure": {"about": "In Å, with z along the outward normal. The atoms with lines are numbered, and the rest of the species and the slab's nearest atoms follow.", "cell_ang": [[10.829, 0.0, 0.0], [0.318, 10.751, 0.0], [0.0, 0.0, 24.0]], "atoms": ["B1 0.00 0.00 0.00", "Cl2 -1.16 -1.09 -1.06", "Cl3 -0.72 1.91 -0.32", "Cl4 -0.10 -0.43 1.72", "Zn5 -2.00 0.51 -2.91", "O6 1.27 0.17 -0.59", "Ga7 0.88 1.55 -2.04", "O 1.53 3.22 -2.35", "O -0.20 0.96 -3.41", "Ga 2.59 -0.74 -1.56", "O -3.50 1.19 -1.94", "O -2.72 -0.18 -4.61", "O 2.30 0.47 -2.87", "Ga 1.18 0.09 -4.42", "Zn 3.40 3.40 -2.16", "Zn -3.96 2.92 -2.55", "O -3.39 2.97 -4.39", "Zn -3.50 1.52 -5.56", "O -6.43 -0.61 -1.06", "O -2.06 -4.22 -1.08", "O 2.89 -2.56 -1.71", "Zn -1.54 -0.30 -6.15", "In -3.60 -2.12 -4.31", "Zn -5.21 0.57 -1.74", "O -1.68 -2.89 -3.92", "In 0.74 4.49 -3.89", "Ga -1.28 -4.18 -2.66"]}, "run_times": ["the ground state of a slab in VASP, in PBEsol and then r²SCAN and then HSE06, with its answer to a field (97 atoms): 1,122 s on 16 vCPUs (Intel Xeon).", "a core hole of a slab in VASP, in PBEsol and then r²SCAN and then HSE06, 7 runs (97 atoms): 797 to 1,290 s each on 16 vCPUs (AMD EPYC, Intel Xeon)."]}